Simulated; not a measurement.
{"series": "Ga in place of Sb at the dislocations of GaSb", "what_changes": "the dislocation", "about": "These values are gathered from the members' own records, and the series may have further members that aren't given here. A pair of members is compared in the methods that have both. The methods disagree on it if two put it in opposite orders, each by more than any stated margin, and it's otherwise too close to tell if one is within that margin. Signs are counted likewise. A percentage is null where the mean size is within the margin. Agreement between methods doesn't show that they're right.", "quantities": [{"quantity": "the binding energy at the best place found, with the Fermi level at mid-gap unless a note says otherwise, in eV (positive for attraction)", "methods_and_checks": ["Plane-wave PAW DFT, on periodic arrays of dislocations 1 to 4 nm apart. r²SCAN relaxed the structures, and the other methods are single points. This kind of calculation missed its small check against measurements. In Si, r²SCAN binds neutral O 44% and neutral B 90% more strongly than measured, and neutral Au 53% more weakly, though measurements average over sites. A weaker check of sites, mostly against images of nitride alloys, passed with 9 of 10: in eight cases in GaN, AlN and diamond (four from one experiment) r²SCAN puts the solute on the observed side of the core, as its size alone would, and in GaN it picks the dislocation that gathers more Al, but not the one that gathers more Mg. Binding energies in other hosts, and the charge levels, are unchecked."], "members": [{"member": "90° Shockley partial (Ga core; double period)", "note": "Its charge is 0 at the core and −2 in the perfect crystal. Its record lists doubts.", "r²SCAN": 0.19, "HSE06": 0.27, "dielectric-dependent r²SCAN hybrid": 0.17}, {"member": "90° Shockley partial (Sb core; double period)", "note": "Its charge is −2 at the core and −2 in the perfect crystal. In r²SCAN the clean cell would itself take up charge at that Fermi level, so the neutral line isn't the true reference there. Its record lists other doubts.", "r²SCAN": 1.1, "HSE06": 1.22, "dielectric-dependent r²SCAN hybrid": 1.17}, {"member": "30° Shockley partial (Ga core)", "note": "Its charge is 0 at the core and −2 in the perfect crystal. Its record lists doubts.", "r²SCAN": 0.02, "HSE06": 0.03, "dielectric-dependent r²SCAN hybrid": -0.03}, {"member": "30° Shockley partial (Sb core)", "note": "Its charge is −2 at the core and −2 in the perfect crystal. Its record lists doubts.", "r²SCAN": 0.66, "HSE06": 0.74, "dielectric-dependent r²SCAN hybrid": 0.7}], "agreement": {"margin": 0.03, "all methods": {"on_each_member's_sign": {"agree": 3, "disagree": 0, "too_close_to_tell": 1}, "on_each_pair's_order": {"agree": 6, "disagree": 0}}, "HSE06 against r²SCAN": {"on_each_member's_sign": {"agree": 3, "disagree": 0, "too_close_to_tell": 1}, "on_each_pair's_order": {"agree": 6, "disagree": 0}, "mean_difference": 0.0725, "mean_absolute_difference_as_percent_of_the_mean_size": 14.7, "mean_absolute_difference_in_changes_between_members_as_percent_of_their_mean_size": 8.9}, "dielectric-dependent r²SCAN hybrid against r²SCAN": {"on_each_member's_sign": {"agree": 3, "disagree": 0, "too_close_to_tell": 1}, "on_each_pair's_order": {"agree": 6, "disagree": 0}, "mean_difference": 0.01, "mean_absolute_difference_as_percent_of_the_mean_size": 9.1, "mean_absolute_difference_in_changes_between_members_as_percent_of_their_mean_size": 11.3}}}]}